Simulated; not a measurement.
{"material": "amorphous Hf₀.₆La₀.₄O₁.₈ on GaN", "family": "amorphous insulators on GaN and silicon carbide", "design": {"channel": "GaN", "host": "Hf", "guest": "La", "share": 0.4, "nitrogen": 0}, "what": "one periodic stack of amorphous Hf₀.₆La₀.₄O₁.₈ and GaN(0001), with two interfaces", "formula": "Ga120Hf21La14H18N120O72", "method": "Quenched from the melt with the learned potential PET-MAD, and partly relaxed in r²SCAN with the channel's inner planes held. The barriers use this stack's line-up, HSE06 edges for the channel, and dielectric-dependent PBE0 edges for the vibrating glass. The channel is two mirrored halves, whose backs are capped with hydrogen and face each other across a gap.", "check_against_measurements": {"summary": "Barriers for holes were compared with 18 photoemission values from three groups, mostly of simple oxides on GaN. A change of insulator within one group's values was 0.63 eV off, against 1.03 eV for predicting no change, but among the metal oxides alone it was hardly better than predicting no change. Barriers for electrons failed the same check (1.6 eV off, no better than no change), and oxynitrides, the interface's own dipole and the other properties are unchecked.", "properties": {"barrier for holes": {"bar": "missed, with an error in a change of 0.63 eV, where 0.5 was allowed and predicting no change gives 1.03", "least_change_taken_as_resolved": "0.65 eV"}}, "failed": {"barrier for electrons": "an error in a change of 1.63 eV, against a bar of 0.50 and 1.60 for predicting no change"}}, "known_limit": "Against 12 measured cases on GaN and SiC, ten of this method's conduction edges were within about 0.8 eV, as often high as low. MgO's was about 3 eV too low, and that of an oxide of Al and Ti 1.5 eV too high. So a change in the barrier for electrons between insulators was no better than predicting none.", "caveats": ["By our own rule, a cell is partly crystallised if its cations' strongest Bragg peak is over half a perfect crystal's. Glassy ones have 0.15 to 0.4 of it, and some lie between.", "The hybrid's gaps of these glasses can miss those of real films by about 2 eV either way. Silica's is 9.9 eV against a measured 8.9 (Afanas'ev and Stesmans, 2000), and MgO's barriers on GaN are 2.3 eV for holes and 0.1 for electrons, against a measured 1.2 and 2.8 (Supardan and colleagues, 2019)."], "against_photoemission": "This very pair wasn't compared. In the check's HfO₂ on GaN, the barrier for holes is 0.31 eV above the median of 2 series of measurements (whose values span 1.3 eV). This design may miss by another amount.", "quench_ps": 13.8, "partly_crystallised": false, "strongest_bragg_peak_of_the_cations": 0.323, "barriers_ev": {"electrons": 1.86, "holes": 0.819}, "r2scan_gap_at_one_k_point_ev": 2.034, "largest_force_left_ev_angstrom": 0.211, "structure_from_learned_potential": {"lattice_angstrom": [[9.567, 5.524, 0.0], [-9.567, 5.524, 0.0], [0.0, 0.0, 45.0]], "sites_fractional": [["Ga", 0.0024, 0.4964, 0.622], ["Ga", 0.1746, 0.8403, 0.624], ["Ga", 0.9989, 0.0002, 0.6221], ["Ga", 0.1717, 0.3384, 0.6217], ["Ga", 0.3338, 0.6668, 0.6276], ["Ga", 0.3392, 0.1678, 0.6213], ["Ga", 0.5138, 0.5011, 0.6267], ["Ga", 0.664, 0.8353, 0.6243], ["Ga", 0.5007, 1.0, 0.624], ["Ga", 0.6672, 0.328, 0.6242], ["Ga", 0.8355, 0.664, 0.6136], ["Ga", 0.834, 0.1631, 0.6221], ["N", 0.1681, 0.6683, 0.6102], ["N", 0.3371, 0.0017, 0.608], ["N", 0.1688, 0.1672, 0.6092], ["N", 0.3445, 0.5039, 0.6113], ["N", 0.4972, 0.8313, 0.61], ["N", 0.505, 0.3358, 0.6092], ["N", 0.6701, 0.6698, 0.6091], ["N", 0.8322, 0.9957, 0.6084], ["N", 0.6679, 0.164, 0.6088], ["N", 0.8341, 0.496, 0.6087], ["N", 0.0033, 0.8339, 0.6092], ["N", 0.0022, 0.331, 0.6078], ["Ga", 0.168, 0.6672, 0.5666], ["Ga", 0.3344, 0.0001, 0.5653], ["Ga", 0.1673, 0.1673, 0.5655], ["Ga", 0.3359, 0.5019, 0.567], ["Ga", 0.4987, 0.8328, 0.5666], ["Ga", 0.5009, 0.3345, 0.566], ["Ga", 0.664, 0.667, 0.5651], ["Ga", 0.8325, 0.9991, 0.5654], ["Ga", 0.6661, 0.1656, 0.5658], ["Ga", 0.8331, 0.4965, 0.5646], ["Ga", 0.003, 0.8357, 0.5647], ["Ga", 0.0002, 0.3324, 0.565], ["N", 0.0, 0.5, 0.5516], ["N", 0.1667, 0.8333, 0.5516], ["N", 0.0, 0.0, 0.5516], ["N", 0.1667, 0.3333, 0.5516], ["N", 0.3333, 0.6667, 0.5516], ["N", 0.3333, 0.1667, 0.5516], ["N", 0.5, 0.5, 0.5516], ["N", 0.6667, 0.8333, 0.5516], ["N", 0.5, 0.0, 0.5516], ["N", 0.6667, 0.3333, 0.5516], ["N", 0.8333, 0.6667, 0.5516], ["N", 0.8333, 0.1667, 0.5516], ["Ga", 0.0, 0.5, 0.5081], ["Ga", 0.1667, 0.8333, 0.5081], ["Ga", 0.0, 0.0, 0.5081], ["Ga", 0.1667, 0.3333, 0.5081], ["Ga", 0.3333, 0.6667, 0.5081], ["Ga", 0.3333, 0.1667, 0.5081], ["Ga", 0.5, 0.5, 0.5081], ["Ga", 0.6667, 0.8333, 0.5081], ["Ga", 0.5, 0.0, 0.5081], ["Ga", 0.6667, 0.3333, 0.5081], ["Ga", 0.8333, 0.6667, 0.5081], ["Ga", 0.8333, 0.1667, 0.5081], ["N", 0.1667, 0.6667, 0.4938], ["N", 0.3333, 1.0, 0.4938], ["N", 0.1667, 0.1667, 0.4938], ["N", 0.3333, 0.5, 0.4938], ["N", 0.5, 0.8333, 0.4938], ["N", 0.5, 0.3333, 0.4938], ["N", 0.6667, 0.6667, 0.4938], ["N", 0.8333, 1.0, 0.4938], ["N", 0.6667, 0.1667, 0.4938], ["N", 0.8333, 0.5, 0.4938], ["N", 0.0, 0.8333, 0.4938], ["N", 1.0, 0.3333, 0.4938], ["Ga", 0.1667, 0.6667, 0.4504], ["Ga", 0.3333, 1.0, 0.4504], ["Ga", 0.1667, 0.1667, 0.4504], ["Ga", 0.3333, 0.5, 0.4504], ["Ga", 0.5, 0.8333, 0.4504], ["Ga", 0.5, 0.3333, 0.4504], ["Ga", 0.6667, 0.6667, 0.4504], ["Ga", 0.8333, 1.0, 0.4504], ["Ga", 0.6667, 0.1667, 0.4504], ["Ga", 0.8333, 0.5, 0.4504], ["Ga", 0.0, 0.8333, 0.4504], ["Ga", 1.0, 0.3333, 0.4504], ["N", 0.0, 0.5, 0.4361], ["N", 0.1667, 0.8333, 0.4361], ["N", 0.0, 0.0, 0.4361], ["N", 0.1667, 0.3333, 0.4361], ["N", 0.3333, 0.6667, 0.4361], ["N", 0.3333, 0.1667, 0.4361], ["N", 0.5, 0.5, 0.4361], ["N", 0.6667, 0.8333, 0.4361], ["N", 0.5, 0.0, 0.4361], ["N", 0.6667, 0.3333, 0.4361], ["N", 0.8333, 0.6667, 0.4361], ["N", 0.8333, 0.1667, 0.4361], ["Ga", 0.0, 0.5, 0.3926], ["Ga", 0.1667, 0.8333, 0.3926], ["Ga", 0.0, 0.0, 0.3926], ["Ga", 0.1667, 0.3333, 0.3926], ["Ga", 0.3333, 0.6667, 0.3926], ["Ga", 0.3333, 0.1667, 0.3926], ["Ga", 0.5, 0.5, 0.3926], ["Ga", 0.6667, 0.8333, 0.3926], ["Ga", 0.5, 0.0, 0.3926], ["Ga", 0.6667, 0.3333, 0.3926], ["Ga", 0.8333, 0.6667, 0.3926], ["Ga", 0.8333, 0.1667, 0.3926], ["N", 0.1667, 0.6667, 0.3784], ["N", 0.3333, 1.0, 0.3784], ["N", 0.1667, 0.1667, 0.3784], ["N", 0.3333, 0.5, 0.3784], ["N", 0.5, 0.8333, 0.3784], ["N", 0.5, 0.3333, 0.3784], ["N", 0.6667, 0.6667, 0.3784], ["N", 0.8333, 1.0, 0.3784], ["N", 0.6667, 0.1667, 0.3784], ["N", 0.8333, 0.5, 0.3784], ["N", 0.0, 0.8333, 0.3784], ["N", 1.0, 0.3333, 0.3784], ["H", 0.3333, 1.0, 0.3558], ["H", 0.1667, 0.1667, 0.3558], ["H", 0.3333, 0.5, 0.3558], ["H", 0.5, 0.8333, 0.3558], ["H", 0.6667, 0.6667, 0.3558], ["H", 0.6667, 0.1667, 0.3558], ["H", 0.8333, 0.5, 0.3558], ["H", 0.0, 0.8333, 0.3558], ["H", 1.0, 0.3333, 0.3558], ["Ga", 0.0032, 0.5008, 0.9988], ["Ga", 0.168, 0.8309, 0.9984], ["Ga", 0.0007, 0.9992, 0.9997], ["Ga", 0.1621, 0.3281, 0.9998], ["Ga", 0.334, 0.666, 0.001], ["Ga", 0.3321, 0.1654, 0.9996], ["Ga", 0.5075, 0.5017, 0.0021], ["Ga", 0.6659, 0.8339, 0.9997], ["Ga", 0.4985, 0.9991, 0.0048], ["Ga", 0.6652, 0.3362, 0.0012], ["Ga", 0.8346, 0.6661, 0.9993], ["Ga", 0.8372, 0.1684, 0.0005], ["N", 0.1678, 0.6671, 0.0143], ["N", 0.3295, 0.9978, 0.0148], ["N", 0.1648, 0.164, 0.0144], ["N", 0.3345, 0.4967, 0.0135], ["N", 0.5013, 0.832, 0.0153], ["N", 0.498, 0.3303, 0.0149], ["N", 0.672, 0.6706, 0.0147], ["N", 0.8347, 0.0007, 0.0138], ["N", 0.6697, 0.1704, 0.0144], ["N", 0.8342, 0.5005, 0.0136], ["N", 0.0012, 0.8318, 0.0132], ["N", 0.0002, 0.335, 0.0144], ["Ga", 0.1667, 0.667, 0.0575], ["Ga", 0.3314, 0.9994, 0.058], ["Ga", 0.1663, 0.1663, 0.0576], ["Ga", 0.3331, 0.4991, 0.0574], ["Ga", 0.5004, 0.8322, 0.0584], ["Ga", 0.4993, 0.3323, 0.0581], ["Ga", 0.6681, 0.6677, 0.0579], ["Ga", 0.8338, 0.0, 0.0575], ["Ga", 0.6681, 0.168, 0.0582], ["Ga", 0.834, 0.5005, 0.0574], ["Ga", 0.0004, 0.8331, 0.0571], ["Ga", 0.0004, 0.334, 0.0576], ["N", 0.0, 0.5, 0.0719], ["N", 0.1667, 0.8333, 0.0719], ["N", 0.0, 0.0, 0.0719], ["N", 0.1667, 0.3333, 0.0719], ["N", 0.3333, 0.6667, 0.0719], ["N", 0.3333, 0.1667, 0.0719], ["N", 0.5, 0.5, 0.0719], ["N", 0.6667, 0.8333, 0.0719], ["N", 0.5, 0.0, 0.0719], ["N", 0.6667, 0.3333, 0.0719], ["N", 0.8333, 0.6667, 0.0719], ["N", 0.8333, 0.1667, 0.0719], ["Ga", 0.0, 0.5, 0.1154], ["Ga", 0.1667, 0.8333, 0.1154], ["Ga", 0.0, 0.0, 0.1154], ["Ga", 0.1667, 0.3333, 0.1154], ["Ga", 0.3333, 0.6667, 0.1154], ["Ga", 0.3333, 0.1667, 0.1154], ["Ga", 0.5, 0.5, 0.1154], ["Ga", 0.6667, 0.8333, 0.1154], ["Ga", 0.5, 0.0, 0.1154], ["Ga", 0.6667, 0.3333, 0.1154], ["Ga", 0.8333, 0.6667, 0.1154], ["Ga", 0.8333, 0.1667, 0.1154], ["N", 0.1667, 0.6667, 0.1297], ["N", 0.3333, 1.0, 0.1297], ["N", 0.1667, 0.1667, 0.1297], ["N", 0.3333, 0.5, 0.1297], ["N", 0.5, 0.8333, 0.1297], ["N", 0.5, 0.3333, 0.1297], ["N", 0.6667, 0.6667, 0.1297], ["N", 0.8333, 1.0, 0.1297], ["N", 0.6667, 0.1667, 0.1297], ["N", 0.8333, 0.5, 0.1297], ["N", 0.0, 0.8333, 0.1297], ["N", 1.0, 0.3333, 0.1297], ["Ga", 0.1667, 0.6667, 0.1731], ["Ga", 0.3333, 1.0, 0.1731], ["Ga", 0.1667, 0.1667, 0.1731], ["Ga", 0.3333, 0.5, 0.1731], ["Ga", 0.5, 0.8333, 0.1731], ["Ga", 0.5, 0.3333, 0.1731], ["Ga", 0.6667, 0.6667, 0.1731], ["Ga", 0.8333, 1.0, 0.1731], ["Ga", 0.6667, 0.1667, 0.1731], ["Ga", 0.8333, 0.5, 0.1731], ["Ga", 0.0, 0.8333, 0.1731], ["Ga", 1.0, 0.3333, 0.1731], ["N", 0.0, 0.5, 0.1874], ["N", 0.1667, 0.8333, 0.1874], ["N", 0.0, 0.0, 0.1874], ["N", 0.1667, 0.3333, 0.1874], ["N", 0.3333, 0.6667, 0.1874], ["N", 0.3333, 0.1667, 0.1874], ["N", 0.5, 0.5, 0.1874], ["N", 0.6667, 0.8333, 0.1874], ["N", 0.5, 0.0, 0.1874], ["N", 0.6667, 0.3333, 0.1874], ["N", 0.8333, 0.6667, 0.1874], ["N", 0.8333, 0.1667, 0.1874], ["Ga", 0.0, 0.5, 0.2309], ["Ga", 0.1667, 0.8333, 0.2309], ["Ga", 0.0, 0.0, 0.2309], ["Ga", 0.1667, 0.3333, 0.2309], ["Ga", 0.3333, 0.6667, 0.2309], ["Ga", 0.3333, 0.1667, 0.2309], ["Ga", 0.5, 0.5, 0.2309], ["Ga", 0.6667, 0.8333, 0.2309], ["Ga", 0.5, 0.0, 0.2309], ["Ga", 0.6667, 0.3333, 0.2309], ["Ga", 0.8333, 0.6667, 0.2309], ["Ga", 0.8333, 0.1667, 0.2309], ["N", 0.1667, 0.6667, 0.2451], ["N", 0.3333, 1.0, 0.2451], ["N", 0.1667, 0.1667, 0.2451], ["N", 0.3333, 0.5, 0.2451], ["N", 0.5, 0.8333, 0.2451], ["N", 0.5, 0.3333, 0.2451], ["N", 0.6667, 0.6667, 0.2451], ["N", 0.8333, 1.0, 0.2451], ["N", 0.6667, 0.1667, 0.2451], ["N", 0.8333, 0.5, 0.2451], ["N", 0.0, 0.8333, 0.2451], ["N", 1.0, 0.3333, 0.2451], ["H", 0.3333, 1.0, 0.2678], ["H", 0.1667, 0.1667, 0.2678], ["H", 0.3333, 0.5, 0.2678], ["H", 0.5, 0.8333, 0.2678], ["H", 0.6667, 0.6667, 0.2678], ["H", 0.6667, 0.1667, 0.2678], ["H", 0.8333, 0.5, 0.2678], ["H", 0.0, 0.8333, 0.2678], ["H", 1.0, 0.3333, 0.2678], ["Hf", 0.8556, 0.6195, 0.7455], ["O", 0.3329, 0.1633, 0.6627], ["O", 0.2553, 0.7894, 0.7983], ["O", 0.1859, 0.8668, 0.6643], ["O", 0.8394, 0.9592, 0.9017], ["Hf", 0.9732, 0.3095, 0.687], ["O", 0.7107, 0.6714, 0.9044], ["O", 0.8268, 0.4943, 0.9109], ["O", 0.4737, 0.4091, 0.7844], ["Hf", 0.1655, 0.1617, 0.6811], ["O", 0.6094, 0.2518, 0.7912], ["O", 0.4883, 0.999, 0.6648], ["O", 0.2344, 0.2788, 0.8203], ["O", 0.3771, 0.5339, 0.845], ["La", 0.9033, 0.2741, 0.8292], ["O", 0.6768, 0.7747, 0.8489], ["O", 0.1308, 0.1832, 0.7664], ["O", 0.5844, 0.0142, 0.7608], ["O", 0.3023, 0.9875, 0.9035], ["O", 0.44, 0.3552, 0.7134], ["O", 0.8257, 0.9388, 0.7258], ["O", 0.8211, 0.233, 0.7172], ["O", 0.9932, 0.4689, 0.6622], ["Hf", 0.6613, 0.4901, 0.9297], ["O", 0.3445, 0.6688, 0.9604], ["O", 0.8262, 0.17, 0.9586], ["O", 0.3097, 0.1038, 0.7797], ["O", 0.8633, 0.2024, 0.8763], ["La", 0.3054, 0.7145, 0.7562], ["Hf", 0.364, 0.0283, 0.6933], ["La", 0.6475, 0.9874, 0.7], ["Hf", 0.0013, 0.6427, 0.9292], ["O", 0.1526, 0.133, 0.9032], ["Hf", 0.8195, 0.8339, 0.9349], ["O", 0.3622, 0.8253, 0.8596], ["La", 0.672, 0.7853, 0.7664], ["O", 0.1443, 0.3164, 0.9593], ["O", 0.1619, 0.3278, 0.6635], ["Hf", 0.0178, 0.9955, 0.7397], ["O", 0.3053, 0.8608, 0.7178], ["Hf", 0.0581, 0.6283, 0.8095], ["O", 0.3117, 0.6488, 0.6676], ["Hf", 0.7052, 0.2185, 0.7549], ["O", 0.9955, 0.9822, 0.9574], ["O", 0.0061, 0.9979, 0.6636], ["Hf", 0.1765, 0.0099, 0.9333], ["O", 0.8555, 0.4644, 0.815], ["Hf", 0.0762, 0.3363, 0.7528], ["O", 0.0254, 0.626, 0.7634], ["Hf", 0.2127, 0.8638, 0.8684], ["La", 0.4524, 0.0194, 0.8053], ["O", 0.7646, 0.6308, 0.7841], ["O", 0.9891, 0.0475, 0.8356], ["O", 0.6633, 0.3144, 0.6638], ["O", 0.1942, 0.4088, 0.8928], ["Hf", 0.1385, 0.0745, 0.8062], ["Hf", 0.3488, 0.2692, 0.7525], ["O", 0.669, 0.0809, 0.828], ["La", 0.3421, 0.4799, 0.9376], ["O", 0.54, 0.5084, 0.9616], ["O", 0.5914, 0.4695, 0.8437], ["Hf", 0.6348, 0.3938, 0.6993], ["La", 0.6619, 0.9747, 0.8696], ["O", 0.2527, 0.0341, 0.8414], ["O", 0.2204, 0.0878, 0.7177], ["O", 0.4561, 0.6769, 0.7882], ["O", 0.683, 0.6438, 0.7276], ["O", 0.6523, 0.3332, 0.9583], ["O", 0.0126, 0.5207, 0.9587], ["La", 0.8075, 0.763, 0.6861], ["O", 0.1575, 0.4789, 0.7869], ["O", 0.8889, 0.2502, 0.7743], ["O", 0.8392, 0.1484, 0.6624], ["O", 0.1073, 0.5278, 0.8408], ["O", 0.4434, 0.6718, 0.8966], ["O", 0.5371, 0.1715, 0.7164], ["La", 0.3066, 0.2585, 0.868], ["O", 0.3, 0.4298, 0.7505], ["La", 0.9912, 0.207, 0.9171], ["O", 0.1073, 0.4709, 0.7192], ["Hf", 0.2544, 0.5881, 0.8712], ["O", 0.8361, 0.6634, 0.9561], ["O", 0.4893, 0.4216, 0.9019], ["La", 0.4221, 0.5637, 0.6997], ["O", 0.0142, 0.8265, 0.9071], ["O", 0.0418, 0.7531, 0.8406], ["O", 0.9883, 0.812, 0.7231], ["O", 0.0566, 0.2015, 0.7138], ["Hf", 0.6655, 0.4462, 0.8053], ["Hf", 0.6586, 0.1653, 0.9435], ["O", 0.6763, 0.8368, 0.9588], ["La", 0.1097, 0.6722, 0.6929], ["O", 0.9805, 0.9224, 0.7802], ["Hf", 0.3397, 0.4782, 0.8], ["O", 0.5106, 0.7623, 0.7274], ["O", 0.1657, 0.8302, 0.9563], ["O", 0.5048, 0.0113, 0.964], ["O", 0.6563, 0.8286, 0.665], ["O", 0.5768, 0.5243, 0.6665], ["O", 0.7208, 0.4101, 0.7431], ["Hf", 0.5587, 0.6009, 0.8707], ["O", 0.315, 0.1533, 0.9593], ["La", 0.9049, 0.8493, 0.8611], ["La", 0.3893, 0.8408, 0.9278], ["O", 0.5865, 0.059, 0.9077], ["O", 0.1626, 0.6801, 0.8991], ["O", 0.8419, 0.5673, 0.6979]]}, "structure_after_r2scan": {"lattice_angstrom": [[9.567, 5.524, 0.0], [-9.567, 5.524, 0.0], [0.0, 0.0, 45.0]], "sites_fractional": [["Ga", 0.0021, 0.4991, 0.6219], ["Ga", 0.1738, 0.8418, 0.624], ["Ga", 1.0, 0.0034, 0.6225], ["Ga", 0.1716, 0.3408, 0.6216], ["Ga", 0.3327, 0.6693, 0.6272], ["Ga", 0.3383, 0.1691, 0.6213], ["Ga", 0.5139, 0.5028, 0.6261], ["Ga", 0.6626, 0.8368, 0.6248], ["Ga", 0.5, 0.0018, 0.6245], ["Ga", 0.6674, 0.33, 0.624], ["Ga", 0.8345, 0.6655, 0.6139], ["Ga", 0.8338, 0.1653, 0.6227], ["N", 0.1675, 0.6704, 0.6098], ["N", 0.3369, 0.0033, 0.6081], ["N", 0.1686, 0.1695, 0.6089], ["N", 0.3444, 0.506, 0.611], ["N", 0.4971, 0.8339, 0.61], ["N", 0.5047, 0.3367, 0.609], ["N", 0.6697, 0.6724, 0.6089], ["N", 0.8321, 0.9977, 0.6088], ["N", 0.6677, 0.1654, 0.6089], ["N", 0.8339, 0.4981, 0.6084], ["N", 0.0025, 0.836, 0.6092], ["N", 0.0018, 0.3331, 0.608], ["Ga", 0.168, 0.6676, 0.5665], ["Ga", 0.3347, 0.0004, 0.5655], ["Ga", 0.1672, 0.1676, 0.5656], ["Ga", 0.3359, 0.5021, 0.567], ["Ga", 0.4988, 0.8334, 0.5668], ["Ga", 0.5009, 0.3345, 0.566], ["Ga", 0.6641, 0.6676, 0.5652], ["Ga", 0.8324, 0.9994, 0.5659], ["Ga", 0.6661, 0.1657, 0.5661], ["Ga", 0.8331, 0.497, 0.5647], ["Ga", 0.0029, 0.836, 0.565], ["Ga", 1.0, 0.3326, 0.5653], ["N", 0.0, 0.5, 0.5516], ["N", 0.1667, 0.8333, 0.5516], ["N", 0.0, 0.0, 0.5516], ["N", 0.1667, 0.3333, 0.5516], ["N", 0.3333, 0.6667, 0.5516], ["N", 0.3333, 0.1667, 0.5516], ["N", 0.5, 0.5, 0.5516], ["N", 0.6667, 0.8333, 0.5516], ["N", 0.5, 0.0, 0.5516], ["N", 0.6667, 0.3333, 0.5516], ["N", 0.8333, 0.6667, 0.5516], ["N", 0.8333, 0.1667, 0.5516], ["Ga", 0.0, 0.5, 0.5081], ["Ga", 0.1667, 0.8333, 0.5081], ["Ga", 0.0, 0.0, 0.5081], ["Ga", 0.1667, 0.3333, 0.5081], ["Ga", 0.3333, 0.6667, 0.5081], ["Ga", 0.3333, 0.1667, 0.5081], ["Ga", 0.5, 0.5, 0.5081], ["Ga", 0.6667, 0.8333, 0.5081], ["Ga", 0.5, 0.0, 0.5081], ["Ga", 0.6667, 0.3333, 0.5081], ["Ga", 0.8333, 0.6667, 0.5081], ["Ga", 0.8333, 0.1667, 0.5081], ["N", 0.1667, 0.6667, 0.4938], ["N", 0.3333, 1.0, 0.4938], ["N", 0.1667, 0.1667, 0.4938], ["N", 0.3333, 0.5, 0.4938], ["N", 0.5, 0.8333, 0.4938], ["N", 0.5, 0.3333, 0.4938], ["N", 0.6667, 0.6667, 0.4938], ["N", 0.8333, 1.0, 0.4938], ["N", 0.6667, 0.1667, 0.4938], ["N", 0.8333, 0.5, 0.4938], ["N", 0.0, 0.8333, 0.4938], ["N", 1.0, 0.3333, 0.4938], ["Ga", 0.1667, 0.6667, 0.4504], ["Ga", 0.3333, 1.0, 0.4504], ["Ga", 0.1667, 0.1667, 0.4504], ["Ga", 0.3333, 0.5, 0.4504], ["Ga", 0.5, 0.8333, 0.4504], ["Ga", 0.5, 0.3333, 0.4504], ["Ga", 0.6667, 0.6667, 0.4504], ["Ga", 0.8333, 1.0, 0.4504], ["Ga", 0.6667, 0.1667, 0.4504], ["Ga", 0.8333, 0.5, 0.4504], ["Ga", 0.0, 0.8333, 0.4504], ["Ga", 1.0, 0.3333, 0.4504], ["N", 0.0, 0.5, 0.4361], ["N", 0.1667, 0.8333, 0.4361], ["N", 0.0, 0.0, 0.4361], ["N", 0.1667, 0.3333, 0.4361], ["N", 0.3333, 0.6667, 0.4361], ["N", 0.3333, 0.1667, 0.4361], ["N", 0.5, 0.5, 0.4361], ["N", 0.6667, 0.8333, 0.4361], ["N", 0.5, 0.0, 0.4361], ["N", 0.6667, 0.3333, 0.4361], ["N", 0.8333, 0.6667, 0.4361], ["N", 0.8333, 0.1667, 0.4361], ["Ga", 0.0, 0.5, 0.3926], ["Ga", 0.1667, 0.8333, 0.3926], ["Ga", 0.0, 0.0, 0.3926], ["Ga", 0.1667, 0.3333, 0.3926], ["Ga", 0.3333, 0.6667, 0.3926], ["Ga", 0.3333, 0.1667, 0.3926], ["Ga", 0.5, 0.5, 0.3926], ["Ga", 0.6667, 0.8333, 0.3926], ["Ga", 0.5, 0.0, 0.3926], ["Ga", 0.6667, 0.3333, 0.3926], ["Ga", 0.8333, 0.6667, 0.3926], ["Ga", 0.8333, 0.1667, 0.3926], ["N", 0.1667, 0.6667, 0.3784], ["N", 0.3333, 1.0, 0.3784], ["N", 0.1667, 0.1667, 0.3784], ["N", 0.3333, 0.5, 0.3784], ["N", 0.5, 0.8333, 0.3784], ["N", 0.5, 0.3333, 0.3784], ["N", 0.6667, 0.6667, 0.3784], ["N", 0.8333, 1.0, 0.3784], ["N", 0.6667, 0.1667, 0.3784], ["N", 0.8333, 0.5, 0.3784], ["N", 0.0, 0.8333, 0.3784], ["N", 1.0, 0.3333, 0.3784], ["H", 0.3333, 1.0, 0.3558], ["H", 0.1667, 0.1667, 0.3558], ["H", 0.3333, 0.5, 0.3558], ["H", 0.5, 0.8333, 0.3558], ["H", 0.6667, 0.6667, 0.3558], ["H", 0.6667, 0.1667, 0.3558], ["H", 0.8333, 0.5, 0.3558], ["H", 0.0, 0.8333, 0.3558], ["H", 1.0, 0.3333, 0.3558], ["Ga", 0.9987, 0.4996, 0.9994], ["Ga", 0.1649, 0.8302, 0.9984], ["Ga", 0.9975, 0.9989, 0.0003], ["Ga", 0.1588, 0.3279, 0.9997], ["Ga", 0.3314, 0.6667, 0.0007], ["Ga", 0.3293, 0.1635, 1.0], ["Ga", 0.5026, 0.5003, 0.0019], ["Ga", 0.663, 0.8329, 0.0002], ["Ga", 0.4947, 0.9967, 0.0047], ["Ga", 0.662, 0.3357, 0.001], ["Ga", 0.83, 0.6646, 0.9994], ["Ga", 0.8334, 0.1673, 0.0001], ["N", 0.1647, 0.6663, 0.0144], ["N", 0.3268, 0.9961, 0.0152], ["N", 0.1629, 0.1643, 0.0145], ["N", 0.331, 0.4969, 0.0135], ["N", 0.4986, 0.8313, 0.0156], ["N", 0.4951, 0.3297, 0.015], ["N", 0.6676, 0.6685, 0.0149], ["N", 0.8319, 0.0008, 0.0141], ["N", 0.6659, 0.1691, 0.0143], ["N", 0.8301, 0.4995, 0.014], ["N", 0.998, 0.8307, 0.0134], ["N", 0.9963, 0.3334, 0.0146], ["Ga", 0.1664, 0.6671, 0.0574], ["Ga", 0.3311, 0.9992, 0.058], ["Ga", 0.1661, 0.1665, 0.0575], ["Ga", 0.3326, 0.4992, 0.0572], ["Ga", 0.5, 0.8322, 0.0583], ["Ga", 0.4991, 0.3324, 0.058], ["Ga", 0.6676, 0.6673, 0.0578], ["Ga", 0.8334, 0.0003, 0.0575], ["Ga", 0.6677, 0.168, 0.0579], ["Ga", 0.8334, 0.5004, 0.0574], ["Ga", 0.0, 0.8328, 0.057], ["Ga", 0.9997, 0.3337, 0.0575], ["N", 0.0, 0.5, 0.0719], ["N", 0.1667, 0.8333, 0.0719], ["N", 0.0, 0.0, 0.0719], ["N", 0.1667, 0.3333, 0.0719], ["N", 0.3333, 0.6667, 0.0719], ["N", 0.3333, 0.1667, 0.0719], ["N", 0.5, 0.5, 0.0719], ["N", 0.6667, 0.8333, 0.0719], ["N", 0.5, 0.0, 0.0719], ["N", 0.6667, 0.3333, 0.0719], ["N", 0.8333, 0.6667, 0.0719], ["N", 0.8333, 0.1667, 0.0719], ["Ga", 0.0, 0.5, 0.1154], ["Ga", 0.1667, 0.8333, 0.1154], ["Ga", 0.0, 0.0, 0.1154], ["Ga", 0.1667, 0.3333, 0.1154], ["Ga", 0.3333, 0.6667, 0.1154], ["Ga", 0.3333, 0.1667, 0.1154], ["Ga", 0.5, 0.5, 0.1154], ["Ga", 0.6667, 0.8333, 0.1154], ["Ga", 0.5, 0.0, 0.1154], ["Ga", 0.6667, 0.3333, 0.1154], ["Ga", 0.8333, 0.6667, 0.1154], ["Ga", 0.8333, 0.1667, 0.1154], ["N", 0.1667, 0.6667, 0.1297], ["N", 0.3333, 1.0, 0.1297], ["N", 0.1667, 0.1667, 0.1297], ["N", 0.3333, 0.5, 0.1297], ["N", 0.5, 0.8333, 0.1297], ["N", 0.5, 0.3333, 0.1297], ["N", 0.6667, 0.6667, 0.1297], ["N", 0.8333, 1.0, 0.1297], ["N", 0.6667, 0.1667, 0.1297], ["N", 0.8333, 0.5, 0.1297], ["N", 0.0, 0.8333, 0.1297], ["N", 1.0, 0.3333, 0.1297], ["Ga", 0.1667, 0.6667, 0.1731], ["Ga", 0.3333, 1.0, 0.1731], ["Ga", 0.1667, 0.1667, 0.1731], ["Ga", 0.3333, 0.5, 0.1731], ["Ga", 0.5, 0.8333, 0.1731], ["Ga", 0.5, 0.3333, 0.1731], ["Ga", 0.6667, 0.6667, 0.1731], ["Ga", 0.8333, 1.0, 0.1731], ["Ga", 0.6667, 0.1667, 0.1731], ["Ga", 0.8333, 0.5, 0.1731], ["Ga", 0.0, 0.8333, 0.1731], ["Ga", 1.0, 0.3333, 0.1731], ["N", 0.0, 0.5, 0.1874], ["N", 0.1667, 0.8333, 0.1874], ["N", 0.0, 0.0, 0.1874], ["N", 0.1667, 0.3333, 0.1874], ["N", 0.3333, 0.6667, 0.1874], ["N", 0.3333, 0.1667, 0.1874], ["N", 0.5, 0.5, 0.1874], ["N", 0.6667, 0.8333, 0.1874], ["N", 0.5, 0.0, 0.1874], ["N", 0.6667, 0.3333, 0.1874], ["N", 0.8333, 0.6667, 0.1874], ["N", 0.8333, 0.1667, 0.1874], ["Ga", 0.0, 0.5, 0.2309], ["Ga", 0.1667, 0.8333, 0.2309], ["Ga", 0.0, 0.0, 0.2309], ["Ga", 0.1667, 0.3333, 0.2309], ["Ga", 0.3333, 0.6667, 0.2309], ["Ga", 0.3333, 0.1667, 0.2309], ["Ga", 0.5, 0.5, 0.2309], ["Ga", 0.6667, 0.8333, 0.2309], ["Ga", 0.5, 0.0, 0.2309], ["Ga", 0.6667, 0.3333, 0.2309], ["Ga", 0.8333, 0.6667, 0.2309], ["Ga", 0.8333, 0.1667, 0.2309], ["N", 0.1667, 0.6667, 0.2451], ["N", 0.3333, 1.0, 0.2451], ["N", 0.1667, 0.1667, 0.2451], ["N", 0.3333, 0.5, 0.2451], ["N", 0.5, 0.8333, 0.2451], ["N", 0.5, 0.3333, 0.2451], ["N", 0.6667, 0.6667, 0.2451], ["N", 0.8333, 1.0, 0.2451], ["N", 0.6667, 0.1667, 0.2451], ["N", 0.8333, 0.5, 0.2451], ["N", 0.0, 0.8333, 0.2451], ["N", 1.0, 0.3333, 0.2451], ["H", 0.3333, 1.0, 0.2678], ["H", 0.1667, 0.1667, 0.2678], ["H", 0.3333, 0.5, 0.2678], ["H", 0.5, 0.8333, 0.2678], ["H", 0.6667, 0.6667, 0.2678], ["H", 0.6667, 0.1667, 0.2678], ["H", 0.8333, 0.5, 0.2678], ["H", 0.0, 0.8333, 0.2678], ["H", 1.0, 0.3333, 0.2678], ["Hf", 0.8517, 0.6284, 0.7454], ["O", 0.3311, 0.1683, 0.6622], ["O", 0.2545, 0.8043, 0.7982], ["O", 0.1802, 0.8705, 0.6641], ["O", 0.8351, 0.9601, 0.9017], ["Hf", 0.9785, 0.3203, 0.6867], ["O", 0.6985, 0.6705, 0.9051], ["O", 0.817, 0.4946, 0.9101], ["O", 0.4718, 0.4182, 0.7834], ["Hf", 0.1695, 0.1734, 0.6815], ["O", 0.6426, 0.2731, 0.7948], ["O", 0.4861, 0.0049, 0.665], ["O", 0.2292, 0.2854, 0.8195], ["O", 0.3703, 0.5425, 0.8446], ["La", 0.8562, 0.2923, 0.8306], ["O", 0.6781, 0.7759, 0.85], ["O", 0.1416, 0.2014, 0.7657], ["O", 0.6078, 0.0399, 0.757], ["O", 0.2765, 0.9849, 0.9002], ["O", 0.4299, 0.362, 0.7098], ["O", 0.8282, 0.9526, 0.7261], ["O", 0.828, 0.2515, 0.7171], ["O", 0.9939, 0.4774, 0.662], ["Hf", 0.6517, 0.489, 0.9298], ["O", 0.3397, 0.6745, 0.9604], ["O", 0.8158, 0.1677, 0.9585], ["O", 0.3222, 0.1206, 0.7764], ["O", 0.853, 0.1984, 0.8744], ["La", 0.3022, 0.7178, 0.7556], ["Hf", 0.3609, 0.0357, 0.6935], ["La", 0.6474, 0.0014, 0.701], ["Hf", 0.9926, 0.6382, 0.9295], ["O", 0.15, 0.1475, 0.9079], ["Hf", 0.8143, 0.8332, 0.9351], ["O", 0.36, 0.8273, 0.8615], ["La", 0.6704, 0.7981, 0.7656], ["O", 0.1385, 0.32, 0.9595], ["O", 0.1637, 0.3368, 0.663], ["Hf", 0.0192, 0.0102, 0.7409], ["O", 0.3024, 0.8697, 0.7182], ["Hf", 0.0631, 0.6359, 0.8095], ["O", 0.3103, 0.6567, 0.6671], ["Hf", 0.7236, 0.245, 0.7545], ["O", 0.9881, 0.9817, 0.9587], ["O", 0.0098, 0.0095, 0.6637], ["Hf", 0.1637, 0.0076, 0.9337], ["O", 0.8547, 0.5057, 0.8177], ["Hf", 0.084, 0.3519, 0.753], ["O", 0.016, 0.627, 0.7636], ["Hf", 0.242, 0.9112, 0.8594], ["La", 0.4697, 0.0286, 0.8004], ["O", 0.7588, 0.6471, 0.7827], ["O", 0.0897, 0.0291, 0.8471], ["O", 0.6684, 0.3238, 0.6635], ["O", 0.1857, 0.4072, 0.8916], ["Hf", 0.1674, 0.0924, 0.8051], ["Hf", 0.3513, 0.2858, 0.7502], ["O", 0.6634, 0.0645, 0.8264], ["La", 0.3336, 0.4854, 0.9369], ["O", 0.5258, 0.5015, 0.9614], ["O", 0.5827, 0.4771, 0.8425], ["Hf", 0.6307, 0.4032, 0.6977], ["La", 0.6544, 0.9682, 0.8703], ["O", 0.3345, 0.083, 0.8349], ["O", 0.2172, 0.0932, 0.7175], ["O", 0.4589, 0.6913, 0.789], ["O", 0.6761, 0.6504, 0.7255], ["O", 0.6451, 0.3311, 0.9584], ["O", 0.9954, 0.5146, 0.9597], ["La", 0.8133, 0.7781, 0.6863], ["O", 0.1677, 0.5, 0.7863], ["O", 0.9005, 0.2781, 0.7757], ["O", 0.8411, 0.1573, 0.663], ["O", 0.0938, 0.5214, 0.84], ["O", 0.4336, 0.6736, 0.8965], ["O", 0.5327, 0.1841, 0.7149], ["La", 0.2885, 0.2562, 0.8691], ["O", 0.3057, 0.4487, 0.7492], ["La", 0.9816, 0.2102, 0.9169], ["O", 0.1093, 0.483, 0.719], ["Hf", 0.2397, 0.5886, 0.8714], ["O", 0.8219, 0.6571, 0.9571], ["O", 0.4818, 0.4237, 0.9013], ["La", 0.4314, 0.5816, 0.6982], ["O", 0.989, 0.82, 0.9121], ["O", 0.0609, 0.7647, 0.8418], ["O", 0.9833, 0.8225, 0.7258], ["O", 0.0594, 0.2133, 0.7141], ["Hf", 0.66, 0.4619, 0.8047], ["Hf", 0.6462, 0.1608, 0.9436], ["O", 0.6717, 0.8338, 0.9599], ["La", 0.106, 0.6787, 0.6931], ["O", 0.9868, 0.9514, 0.7829], ["Hf", 0.3425, 0.491, 0.8008], ["O", 0.5099, 0.7764, 0.7275], ["O", 0.1595, 0.8273, 0.9564], ["O", 0.4973, 0.0051, 0.9639], ["O", 0.6507, 0.8299, 0.6656], ["O", 0.5809, 0.53, 0.6652], ["O", 0.7082, 0.4187, 0.743], ["Hf", 0.5478, 0.6025, 0.8712], ["O", 0.3098, 0.1391, 0.9601], ["La", 0.9002, 0.8273, 0.864], ["La", 0.3697, 0.8394, 0.9261], ["O", 0.5752, 0.0613, 0.9072], ["O", 0.1502, 0.6562, 0.9029], ["O", 0.8431, 0.5776, 0.6982]]}, "definitions": "The barrier for holes is the channel's valence edge less the insulator's, and that for electrons is the insulator's conduction edge less the channel's. By our own rule, the glass's valence edge passes over one filled level for every 20 anions, which in oxides usually puts it 0.2 to 0.7 eV under the highest, and with nitrogen can put it further. Its conduction edge passes over up to as many empty levels that are spread over fewer than ten atoms.", "run_times": ["r²SCAN and HSE06 on the channel's crystal (4 atoms): 11 s on 16 vCPUs (Intel Xeon).", "melt, quench and vibrations of the glass with PET-MAD, 6 runs (98 atoms): 1,473 to 1,861 s each on 4 vCPUs (AMD EPYC).", "r²SCAN relaxation of the glass in the DFT code, 6 runs (98 atoms): 194 to 507 s each on 16 vCPUs (AMD EPYC, Intel Xeon).", "levels of the glass in the DFT code, once with HSE06 and twice with dielectric-dependent PBE0, 6 runs (98 atoms): 481 to 1,260 s each on 16 vCPUs (AMD EPYC, Intel Xeon).", "melt and quench of the insulator on the channel with PET-MAD, 10 runs (275 atoms): 713 to 2,012 s each on 16 vCPUs (AMD EPYC, Intel Xeon).", "r²SCAN relaxation of the stack in the DFT code, 10 runs (365 atoms): 446 to 1,000 s each on 16 vCPUs (AMD EPYC, Intel Xeon)."]}